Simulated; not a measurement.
{"formula": "La4IrPt3", "space_group": "Pmm2", "property": "orbital make-up of the electronic states", "method": {"name": "r²SCAN, with Löwdin's projections of the states", "program": "our DFT code", "known_error": "In our tests on 61 crystals, our DFT code and VASP agreed within 0.05 eV on a centre and 1 point on a share nine times in ten, but another choice of orbitals often changes a share by 10 to 60% of itself, and typically moves a centre by 0.1 eV, or by 0.3 for an early metal's d and 0.7 for a metal's p."}, "notes": ["Our DFT code projects the states on free atoms' orbitals, made orthogonal by Löwdin's method, and our own script averages over energy, so counts and shares are approximate.", "A shell's centre is the mean energy of the middle 80% of its filled states, over all its element's atoms, and its marks are the means around their 10% and 90% points. Its count includes its share of the bonds, so a formally empty shell has one too.", "Energies are from the Fermi level, and states are counted down to −12 eV, or −17 for La 5d. A shell may have gaps between its marks, so its centre is a mean and needn't be a level. Weight in a distant band can pull a mark far out, and the centre too.", "Densities of states are of both spins, and are converged to about 5%, except beside narrow peaks and in dips. Those at the Fermi level are averaged over about 0.1 eV, so beside a steep edge they take in its tail.", "The rest of the states lies in shells that aren't named, such as most elements' outer s, or in no orbital, as between the atoms. Most metals' empty p shells aren't projected on, so their neighbours' counts and shares take in part of that weight.", "The d shell of La is wide enough to take in part of the neighbours' states, so its weight in the filled states and at the Fermi level can be too high.", "The f shell of La is empty in the free atom, so its count is mixed in from other states, and its weight in the filled states and at the Fermi level depends much on the projection.", "These states are calculated without spin–orbit coupling, which would split Ir 5d and Pt 5d."], "values": {"filled_shells": {"La 5d": {"electrons_per_atom": 2.1, "centre_eV": -2.74, "lower_mark_eV": -4.7, "upper_mark_eV": -0.3}, "La 4f": {"electrons_per_atom": 0.2, "centre_eV": -2.35, "lower_mark_eV": -4.1, "upper_mark_eV": -0.4}, "Ir 5d": {"electrons_per_atom": 8.1, "centre_eV": -2.2, "lower_mark_eV": -3.7, "upper_mark_eV": -1.5}, "Pt 5d": {"electrons_per_atom": 8.9, "centre_eV": -3.4, "lower_mark_eV": -4.3, "upper_mark_eV": -2.3}}, "states_at_the_fermi_level_per_eV_per_atom": 0.66, "mean_states_per_eV_per_atom_in_ranges_from_the_fermi_level": {"−1.5 to 0 eV": 0.36, "−0.3 to 0 eV": 0.56, "0 to 0.3 eV": 0.75, "0 to 1.5 eV": 0.81}, "shares_at_the_fermi_level_percent": {"La 5d": 60, "Pt 5d": 6, "La 4f": 6, "Ir 5d": 4, "the rest": 24}, "states_at_the_fermi_level_per_eV_per_atom_of_its_element": {"La 5d": 0.79, "La 4f": 0.076, "Ir 5d": 0.22, "Pt 5d": 0.11}}, "structure": {"cell": {"a": 4.001, "b": 4.482, "c": 11.123}, "sites": [["La", "1a", 0, 0, 0], ["La", "1b", 0, 0.5, 0.2799], ["La", "1c", 0.5, 0, 0.5156], ["La", "1d", 0.5, 0.5, 0.7817], ["Ir", "1a", 0, 0, 0.739], ["Pt", "1b", 0, 0.5, 0.5547], ["Pt", "1c", 0.5, 0, 0.2361], ["Pt", "1d", 0.5, 0.5, 0.0574]], "relaxed_in": "r²SCAN", "starting_structure": "a calculated one from the Alexandria database"}, "ground_state": {"method": "r²SCAN", "program": "our DFT code", "energy_above_hull_meV_per_atom": 7, "magnetic_order": "none"}, "notes_on_the_results": {"notes": ["Within 1.5 eV of the Fermi level the density of states, per eV and atom and averaged over about 0.1 eV, is highest (1.21) at the upper end of that range. Within 1.5 eV of the Fermi level it is lowest (0.083) at −1.10 eV."]}, "run_times": {"this_property": ["Our DFT code, r²SCAN single point with density of states (8 atoms, 288 k-points, 1,440-point k-mesh for the density of states): 52 s on 16 vCPUs (AMD EPYC)."]}}